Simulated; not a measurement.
{"formula": "BiZn2VO6", "space_group": "P-1", "property": "dielectric response", "method": {"name": "r²SCAN perturbation theory, at 0 K", "program": "dft", "known_error": "In our tests of r²SCAN on salts of Pb or Bi, without spin–orbit coupling, the static permittivity was typically 17% from the measured one and up to 68% (12 crystals), and no electronic permittivity under 10 was compared with a measurement."}, "notes": ["The indices and the reflectance, at normal incidence, hold well below the gap and above the vibrations, and the polarisability is by Clausius and Mossotti's relation. A single permittivity is a mean over directions, and the single index and the reflectance follow from the mean electronic permittivity. The principal indices are listed lowest first, and the birefringence is their spread.", "Tensors have x along a and y in the plane of a and b, and a Born tensor is that of the atom at its site's listed position, with a row for each direction of the field. An element's sites are numbered in the structure's order.", "The listed frequencies are harmonic, at Γ and transverse, with each degenerate set given once. Stability away from Γ wasn't calculated."], "caution": "Some of these results are doubtful; see the notes after them.", "structure": {"cell": {"a": 5.725, "b": 6.863, "c": 6.897, "alpha": 80.32, "beta": 79.11, "gamma": 80.56}, "sites": [["Bi", "2i", 0.2157, 0.2963, 0.2147], ["Zn", "2i", 0.2762, 0.9082, 0.5885], ["Zn", "2i", 0.2792, 0.3876, 0.6719], ["V", "2i", 0.2284, 0.8052, 0.1148], ["O", "2i", 0.009, 0.3131, 0.8941], ["O", "2i", 0.135, 0.6605, 0.6209], ["O", "2i", 0.1393, 0.9848, 0.279], ["O", "2i", 0.3373, 0.9058, 0.8823], ["O", "2i", 0.3581, 0.1904, 0.494], ["O", "2i", 0.4448, 0.6222, 0.1944]], "relaxed_in": "r²SCAN", "starting_structure": "a calculated one from the Materials Project"}, "values": {"static_permittivity": 14.8, "electronic_permittivity": 4.6, "ionic_permittivity": 10.2, "refractive_index": 2.15, "principal_refractive_indices": [2.102, 2.161, 2.172], "birefringence": 0.07, "reflectance_below_the_gap": 0.133, "electronic_polarisability_Å3_per_formula_unit": 16.9, "static_permittivity_tensor": [[16.3, -2.6, 0.9], [-2.6, 14.5, -0.6], [0.9, -0.6, 13.5]], "electronic_permittivity_tensor": [[4.67, 0, -0.02], [0, 4.71, 0.05], [-0.02, 0.05, 4.42]], "born_charges_e": [{"site": "Bi", "mean": 4.13, "tensor": [[4.24, -0.18, 0.25], [0.15, 4.52, -0.43], [0.11, -0.02, 3.62]]}, {"site": "Zn1", "mean": 2.42, "tensor": [[2.5, 0.1, -0.18], [0.02, 2.1, -0.12], [0, -0.38, 2.65]]}, {"site": "Zn2", "mean": 2.35, "tensor": [[2.49, -0.16, 0.05], [-0.26, 2.39, -0.07], [0.06, 0.48, 2.18]]}, {"site": "V", "mean": 3.7, "tensor": [[3.53, 0.17, -0.16], [-0.05, 4.1, 0.76], [-0.06, -0.04, 3.46]]}, {"site": "O1", "mean": -2.1, "tensor": [[-3.22, -1.01, -0.23], [-1.1, -1.78, 0.13], [-0.26, 0.14, -1.31]]}, {"site": "O2", "mean": -2.06, "tensor": [[-2.46, 0.11, 0.7], [0.5, -2.11, -0.08], [0.5, -0.03, -1.61]]}, {"site": "O3", "mean": -2.38, "tensor": [[-1.05, -0.24, 0.05], [-0.2, -4.12, -1.26], [-0.04, -1.16, -1.97]]}, {"site": "O4", "mean": -1.82, "tensor": [[-1.45, 0.09, 0.73], [0.08, -0.92, 0.36], [0.64, 0.41, -3.09]]}, {"site": "O5", "mean": -2.2, "tensor": [[-2.1, 0.42, -0.6], [0.09, -1.85, 0.1], [-0.35, 0.11, -2.67]]}, {"site": "O6", "mean": -2.03, "tensor": [[-2.48, 0.71, -0.62], [0.79, -2.34, 0.61], [-0.6, 0.49, -1.26]]}], "infrared_active_frequencies_cm-1": [82, 87, 114, 134, 142, 149, 165, 171, 202, 203, 242, 255, 285, 286, 343, 363, 371, 390, 419, 435, 530, 544, 567, 739, 789, 845, 878], "permittivity_that_each_adds": [1.72, 0.05, 0.99, 0.23, 0.85, 0.97, 0.5, 0.92, 0.5, 0.05, 0.68, 0.06, 0.1, 0.08, 0.13, 0.1, 0.4, 0.28, 0.09, 0.07, 0.12, 0.33, 0.21, 0.3, 0.26, 0.11, 0.07], "other_optical_frequencies_cm-1": [65, 73, 82, 87, 105, 114, 127, 138, 164, 169, 179, 190, 228, 237, 268, 278, 318, 342, 344, 391, 400, 424, 471, 538, 561, 565, 745, 798, 849, 867], "highest_polar_longitudinal_frequency_cm-1": 916}, "ground_state": {"method": "r²SCAN", "program": "dft", "energy_above_hull_meV_per_atom": 3, "magnetic_order": "none"}, "notes_on_the_results": {"notes": ["The k-mesh may be coarse for the vibrations. It wasn't refined further, since a small error in their forces would change the static permittivity by under 4%.", "Of the 10.2 that the ions add to the mean permittivity, 1.72 comes from the vibration at 82 cm⁻¹ (kinetic energy 44% Zn, 29% O, 15% V and 12% Bi), 0.99 from that at 114 cm⁻¹ (36% Bi, 36% Zn and 18% O) and 0.97 from that at 149 cm⁻¹ (43% Zn, 38% O and 15% Bi). The polar vibrations' mean frequency, weighted by what each adds and taken over inverse squares, is 139 cm⁻¹.", "The lowest optical vibration's kinetic energy is 61% Bi and 26% Zn, and the highest one's 85% O and 15% V.", "The structure's symmetry forbids piezoelectricity.", "The remaining notes are on the crystal's structure and ground state.", "Without spin–orbit coupling, a wide gap in r²SCAN of an oxide of Bi is typically within about 10% of the measured edge of absorption."]}, "run_times": {"this_property": ["r²SCAN DFPT Γ-point phonons, permittivity and Born charges with their ground state (20 atoms, 36 k-points, 36-point k-mesh for the density and further k-points of its own for the field's response): 37 s on 16 vCPUs (AMD EPYC)."]}}